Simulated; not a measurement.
{"formula": "CuSnSeF", "space_group": "P4/nmm", "property": "effective masses", "method": {"name": "r²SCAN without spin–orbit coupling or phonons, as the bare bands' conductivity masses, averaged over each edge's carriers at 300 K", "program": "The DFT code and BoltzTraP2 26.3.1", "known_error": "In our tests against HSE06 with spin–orbit coupling, r²SCAN's mean masses were 8% off for the electrons of 12 semiconductors and 13% off for the holes of nine, which were mostly too light."}, "notes": ["A carrier's mass is the harmonic mean over directions.", "The distance to the next band is the least at one k-point, among the states within 0.1 eV of the edge.", "Spin–orbit coupling on its heavy atoms can change the masses markedly.", "Coordinates of k are in the reciprocal axes of the conventional cell.", "The remaining notes are on the crystal's structure and ground state.", "r²SCAN puts Cu's and Ag's filled d levels too high, so such a compound's gap is typically 0.6 to 1.1 eV too narrow, and can close."], "structure": {"origin_choice": 2, "cell": {"a": 3.959, "c": 9.03}, "sites": [["Cu", "2a", 0.75, 0.25, 0], ["Sn", "2c", 0.25, 0.25, 0.3337], ["Se", "2c", 0.25, 0.25, 0.8288], ["F", "2b", 0.75, 0.25, 0.5]], "relaxed_in": "r²SCAN", "starting_structure": "a calculated one from the Open Quantum Materials Database"}, "values": {"electron_mass_mₑ": 0.3, "electron_density_of_states_mass_mₑ": 0.88, "effective_density_of_conduction_states_at_300_K_per_cm3": 2.1e+19, "conduction_bottom_at": "near k = (0.34, 0.33, 0.5)", "distance_to_the_next_conduction_band_eV": 1.07, "hole_mass_mₑ": 0.7, "hole_masses_by_direction_mₑ": {"in the ab plane": 0.48, "along c": 6.6}, "hole_density_of_states_mass_mₑ": 3.2, "effective_density_of_valence_states_at_300_K_per_cm3": 1.4e+20, "valence_top_at": "near k = (0.16, 0.16, 0.5)", "distance_to_the_next_valence_band_eV": 0.59}, "ground_state": {"method": "r²SCAN", "program": "dft", "energy_above_hull_meV_per_atom": 111, "magnetic_order": "none"}, "run_times": {"this_property": ["r²SCAN single point with band energies, 2 runs (8 atoms, 192 k-points): 10 s (bands at 2 k-points) and 16 s (bands at 50 k-points) on 4 vCPUs (AMD EPYC).", "r²SCAN single point with band energies, 5 runs (8 atoms, 192 k-points): from 8 s (bands at 256 k-points) to 12 s (bands at 320 k-points) on 16 vCPUs (AMD EPYC), summing to 48 s.", "BoltzTraP2, band interpolation and Boltzmann transport (8 atoms, 4 bands, 772 irreducible k-points): 24 s on 4 vCPUs (Intel Xeon).", "Together these used 16 vCPU-minutes."]}}